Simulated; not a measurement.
{"material": "amorphous SiO₂/largely crystalline HfO₂ with an oxide layer of 50% Ba and 50% Y, at 3.6×10¹⁴ cations/cm²", "family": "thinner and thicker dipole layers between amorphous silica and largely crystalline hafnia", "design": {"dopant": "Y", "codopant": "Ba", "share": 50, "cations": 4}, "added_cations_1e14_per_cm2": {"Ba": 1.81, "Y": 1.81}, "method": "Learned potentials made this structure. NEP89 quenched the two films, and PET-MAD relaxed them, and then, with every mass set to 25 u, melted the middle of the stack at 5000 K, held it at 3200 K for 4.5 ps, cooled it to 1400 K in 9 ps and then to 100 K, and relaxed it. r²SCAN at 500 eV (PAW, Γ point, dipole correction) then relaxed it for up to 12 steps, towards 0.12 eV/Å. Atoms tagged 0 stayed where the potentials put them, and those tagged 2 moved as one body. The undoped stacks' and crystalline oxides' values were calculated beforehand in the DFT code, with the same PAW files. A threshold shift is the vacuum step of a blank, which is the same stack with a layer of HfO₂, less this stack's. The blank's layer has as many cations as this one. What HSE06 adds to the blank is taken from a blank with eight. No cell was tested for whether bonds still join the silica to the hafnia.", "check_against_measurements": "At this dose the method failed its check. With La, Al and Y, mean shifts from the blank were 0.165 V off, where predicting no shift gives 0.166, though the three came out in the measured order. From the stack with no layer, which wasn't the check's zero, they were 0.05 V off. The measured values were interpolated or scaled from other doses, and the other elements and quantities are unchecked at this one. No measured shift was compared for Ba. Measured with Y alone, in other stacks: −0.14 V for 0.1 nm of its oxide, and −0.22 V for 0.7 nm (Zheng et al., IEEE Transactions on Electron Devices, 2022).", "limits": "There is no silicon channel, gate metal or fixed charge, and the layer was put at the interface by hand. The potentials have no explicit long-range electrostatics. PET-MAD's energies favour large dipoles more than r²SCAN's do, so it probably exaggerates differences between layers. The slab's free faces can set its gap. The melt's height is fixed by an assumed volume for each oxide, which the added thickness mostly repeats.", "note": "This is one small glass. Its step scatters from glass to glass by 0.6 to 1.2 V, depending on the layer, so only the mean of many is a prediction. A state's shares are as the DFT code divides it among the atoms, and another division would give other shares.", "zero_of_the_shifts": "The blank only adds HfO₂ to HfO₂, which should shift nothing, yet its vacuum step lies 0.21 ± 0.05 V from that of the stack with no layer, for an unknown cause. So the zero of these shifts is unsure by about that much, and those from the blank were mostly more negative than the measured ones.", "threshold_shift_of_all_cells_V": {"mean": -0.535, "standard_error": 0.074, "cells": 128, "mean_from_the_stack_with_no_layer": -0.322}, "r2SCAN": {"vacuum_step_hafnia_less_silica_eV": -0.972, "slab_gap_eV": 4.195, "highest_filled_state_shares": {"O": 0.95, "Si": 0.0, "Hf": 0.05, "Y": 0.0, "Ba": 0.0}, "lowest_empty_state_shares": {"O": 0.39, "Si": 0.0, "Hf": 0.6, "Y": 0.0, "Ba": 0.0}, "threshold_shift_V": -0.383, "largest_force_left_eV_per_angstrom": 0.073, "dopants": {"Ba": {"effective_coordination_number": 5.87, "oxygen_bond_angstrom": 2.758, "share_of_its_oxygens_on_Si": 0.69, "share_of_its_oxygens_on_Hf": 0.38}, "Y": {"effective_coordination_number": 4.76, "oxygen_bond_angstrom": 2.232, "share_of_its_oxygens_on_Si": 0.5, "share_of_its_oxygens_on_Hf": 0.5}}, "Si_O_Si_bridges": 44, "oxygens_on_one_Si": 8, "O_O_bonds": 0}, "structure_from_the_learned_potentials": {"cell_angstrom": [10.5, 10.5, 28.0], "elements": "O O O O O O Si Si O Si Si O Si Si O O O Si O O O O O Si O Si O O O O O O Si O O Si Si Si O Si O O O O Si O O O Si O O Si Si Si O Si O O O Si O Si O O O Si O O O Si O O O Hf O Hf O O Hf O O O O O Hf Hf O O O O O O Hf O Hf O O O O Hf O O O O O O Hf Hf Hf Hf O O Hf O O O Hf Hf O O O Hf O O O Hf Hf Hf O Hf O O O Hf Hf O O Hf O O O O O Hf O O O O Y Ba Y Ba O", "tags": "010010110101110000001111100001100101110110010101000011100010001111111111211221122212122212112112111122211112121122222122212122222121121112112111111111111", "positions_angstrom": [[6.141, 8.973, 7.413], [2.432, 4.311, 12.53], [9.391, 1.949, 9.173], [10.166, 5.298, 6.367], [0.76, 7.676, 9.948], [6.963, 2.756, 8.526], [8.363, 3.201, 9.268], [10.31, 9.258, 14.178], [1.742, 6.793, 5.595], [4.121, 10.234, 10.601], [8.683, 5.002, 6.973], [8.936, 9.667, 13.432], [9.755, 4.029, 11.603], [2.303, 0.126, 12.905], [5.403, 3.307, 6.568], [3.148, 7.397, 7.772], [1.824, 9.548, 8.096], [3.17, 6.574, 6.367], [3.683, 3.306, 8.546], [4.172, 9.455, 9.162], [4.848, 9.48, 11.833], [8.909, 0.453, 11.203], [9.154, 7.04, 11.526], [4.086, 2.691, 9.996], [3.797, 5.94, 10.737], [0.199, 6.823, 6.117], [8.494, 9.266, 6.689], [4.538, 7.1, 5.639], [6.724, 8.22, 5.118], [4.73, 1.213, 10.207], [2.661, 2.586, 10.698], [7.877, 6.436, 6.752], [0.592, 8.653, 8.683], [3.823, 6.356, 13.367], [10.077, 9.801, 9.167], [9.045, 0.417, 9.622], [0.197, 6.66, 11.068], [6.107, 9.384, 12.867], [7.638, 0.006, 8.927], [7.555, 6.861, 11.956], [7.025, 8.366, 12.022], [3.407, 5.007, 6.619], [8.854, 4.558, 8.547], [1.47, 6.67, 12.108], [5.357, 8.448, 6.056], [9.381, 4.575, 13.03], [4.016, 9.436, 6.398], [6.032, 9.067, 14.474], [8.147, 7.855, 5.907], [7.968, 3.675, 6.288], [6.979, 1.038, 6.58], [7.304, 10.127, 7.401], [1.844, 2.905, 12.033], [5.223, 5.391, 10.143], [6.739, 0.395, 12.733], [4.506, 4.257, 7.534], [0.11, 7.644, 7.519], [5.345, 5.358, 8.448], [7.392, 6.175, 13.405], [3.329, 9.028, 7.847], [9.567, 7.525, 5.139], [6.842, 2.643, 6.916], [8.331, 3.553, 10.865], [8.673, 1.842, 13.491], [2.658, 10.403, 11.326], [8.369, 0.493, 12.703], [5.162, 3.779, 10.632], [1.075, 9.628, 13.204], [6.563, 6.029, 10.852], [2.919, 5.856, 12.185], [0.282, 2.79, 11.684], [2.058, 1.728, 13.146], [10.36, 3.643, 22.88], [3.636, 1.018, 15.757], [10.039, 8.08, 18.963], [10.359, 10.334, 21.355], [5.109, 9.215, 21.068], [8.38, 8.274, 16.808], [4.989, 6.663, 18.637], [5.108, 6.493, 20.868], [5.11, 3.964, 21.058], [6.857, 3.644, 22.878], [3.379, 0.002, 19.284], [8.609, 9.219, 21.062], [5.13, 0.975, 18.794], [6.859, 5.082, 21.348], [10.361, 6.45, 22.82], [10.357, 1.2, 22.832], [3.709, 2.368, 18.483], [1.608, 9.214, 21.063], [10.354, 5.519, 19.207], [3.479, 5.138, 19.24], [1.608, 7.741, 22.452], [3.387, 10.367, 14.111], [3.27, 4.086, 17.511], [8.61, 3.969, 21.066], [10.382, 0.376, 18.896], [1.759, 5.587, 17.209], [8.422, 0.465, 17.0], [6.43, 8.928, 16.504], [5.117, 1.243, 20.871], [8.609, 6.496, 20.866], [3.356, 8.89, 22.882], [6.879, 0.027, 19.265], [3.332, 7.702, 18.832], [10.391, 10.275, 15.45], [7.013, 4.151, 17.418], [1.609, 2.495, 22.457], [8.391, 6.914, 18.726], [5.108, 7.743, 22.455], [10.286, 4.052, 15.584], [6.567, 2.445, 18.42], [10.361, 5.08, 21.349], [3.36, 6.447, 22.824], [1.613, 6.491, 20.866], [10.357, 8.891, 22.879], [3.359, 10.328, 21.354], [10.025, 9.39, 17.292], [6.858, 6.45, 22.823], [6.859, 8.892, 22.881], [8.61, 1.248, 20.871], [1.854, 1.232, 18.7], [1.611, 3.962, 21.062], [10.339, 7.698, 14.559], [3.36, 3.641, 22.879], [3.36, 5.08, 21.349], [8.608, 7.746, 22.45], [5.11, 2.496, 22.453], [3.362, 1.199, 22.823], [8.366, 1.355, 18.747], [1.605, 1.241, 20.874], [6.649, 7.907, 18.653], [5.178, 0.163, 16.847], [6.859, 10.334, 21.356], [10.489, 4.42, 17.515], [1.201, 8.34, 17.146], [6.946, 5.343, 19.191], [8.609, 2.496, 22.457], [3.686, 2.944, 15.798], [9.008, 3.04, 17.861], [6.863, 1.201, 22.831], [1.362, 3.068, 18.029], [2.121, 0.587, 16.839], [1.481, 7.07, 18.699], [7.421, 3.513, 15.577], [0.031, 5.102, 10.637], [8.595, 5.605, 17.11], [5.082, 7.6, 16.699], [9.202, 2.115, 15.517], [6.538, 3.667, 13.153], [9.154, 5.856, 14.728], [2.898, 7.725, 15.17], [5.139, 4.964, 17.249]]}, "structure_after_r2SCAN": {"cell_angstrom": [10.5, 10.5, 28.0], "elements": "O O O O O O Si Si O Si Si O Si Si O O O Si O O O O O Si O Si O O O O O O Si O O Si Si Si O Si O O O O Si O O O Si O O Si Si Si O Si O O O Si O Si O O O Si O O O Si O O O Hf O Hf O O Hf O O O O O Hf Hf O O O O O O Hf O Hf O O O O Hf O O O O O O Hf Hf Hf Hf O O Hf O O O Hf Hf O O O Hf O O O Hf Hf Hf O Hf O O O Hf Hf O O Hf O O O O O Hf O O O O Y Ba Y Ba O", "tags": "010010110101110000001111100001100101110110010101000011100010001111111111211221122212122212112112111122211112121122222122212122222121121112112111111111111", "positions_angstrom": [[6.141, 8.973, 7.413], [2.397, 4.338, 12.486], [9.391, 1.949, 9.173], [10.166, 5.298, 6.367], [0.802, 7.684, 9.941], [6.963, 2.756, 8.526], [8.361, 3.198, 9.262], [10.326, 9.371, 14.067], [1.742, 6.793, 5.595], [4.127, 10.266, 10.574], [8.683, 5.002, 6.973], [8.885, 9.765, 13.445], [9.726, 4.057, 11.57], [2.271, 0.188, 12.832], [5.403, 3.307, 6.568], [3.148, 7.397, 7.772], [1.824, 9.548, 8.096], [3.17, 6.574, 6.367], [3.683, 3.306, 8.546], [4.172, 9.455, 9.162], [4.813, 9.474, 11.802], [8.931, 0.481, 11.203], [9.184, 7.096, 11.496], [4.106, 2.706, 9.992], [3.782, 5.946, 10.677], [0.199, 6.823, 6.117], [8.494, 9.266, 6.689], [4.538, 7.1, 5.639], [6.724, 8.22, 5.118], [4.76, 1.232, 10.175], [2.678, 2.6, 10.683], [7.877, 6.436, 6.752], [0.592, 8.653, 8.683], [3.919, 6.282, 13.296], [10.077, 9.801, 9.167], [9.046, 0.419, 9.624], [0.229, 6.691, 11.07], [6.123, 9.435, 12.766], [7.638, 0.006, 8.927], [7.566, 6.946, 11.875], [7.051, 8.456, 11.874], [3.407, 5.007, 6.619], [8.854, 4.558, 8.547], [1.511, 6.699, 12.106], [5.357, 8.448, 6.056], [9.345, 4.58, 12.998], [4.016, 9.436, 6.398], [6.071, 9.141, 14.364], [8.147, 7.855, 5.907], [7.968, 3.675, 6.288], [6.979, 1.038, 6.58], [7.304, 10.127, 7.401], [1.816, 2.942, 11.978], [5.227, 5.408, 10.127], [6.702, 0.459, 12.616], [4.506, 4.257, 7.534], [0.11, 7.644, 7.519], [5.345, 5.358, 8.448], [7.397, 6.309, 13.333], [3.329, 9.028, 7.847], [9.567, 7.525, 5.139], [6.842, 2.643, 6.916], [8.307, 3.581, 10.842], [8.587, 1.946, 13.442], [2.667, 10.488, 11.264], [8.325, 0.578, 12.679], [5.171, 3.803, 10.629], [1.031, 9.679, 12.995], [6.566, 6.07, 10.812], [2.946, 5.852, 12.14], [0.258, 2.82, 11.617], [1.999, 1.782, 13.112], [10.555, 4.019, 22.705], [3.683, 1.189, 15.626], [10.23, 8.456, 18.807], [10.553, 10.71, 21.18], [5.303, 9.591, 20.893], [8.531, 8.706, 16.74], [5.124, 6.946, 18.476], [5.303, 6.869, 20.694], [5.304, 4.34, 20.884], [7.051, 4.02, 22.703], [3.565, 0.366, 19.111], [8.803, 9.595, 20.887], [5.328, 1.299, 18.612], [7.053, 5.458, 21.174], [10.556, 6.826, 22.645], [10.551, 1.576, 22.657], [3.901, 2.682, 18.272], [1.802, 9.59, 20.888], [10.56, 5.907, 19.036], [3.676, 5.424, 19.044], [1.802, 8.117, 22.277], [3.353, 10.449, 14.044], [3.477, 4.383, 17.289], [8.804, 4.344, 20.891], [10.579, 0.723, 18.804], [1.989, 5.935, 17.025], [8.782, 0.93, 16.83], [6.488, 9.134, 16.406], [5.311, 1.618, 20.696], [8.803, 6.872, 20.691], [3.55, 9.266, 22.707], [7.093, 0.386, 19.073], [3.514, 8.026, 18.766], [10.567, 10.454, 15.245], [7.244, 4.5, 17.302], [1.803, 2.87, 22.282], [8.578, 7.316, 18.538], [5.302, 8.119, 22.28], [10.534, 4.365, 15.441], [6.752, 2.766, 18.204], [10.555, 5.456, 21.174], [3.554, 6.823, 22.649], [1.808, 6.867, 20.691], [10.551, 9.267, 22.704], [3.553, 10.704, 21.179], [10.247, 9.779, 17.161], [7.052, 6.826, 22.648], [7.054, 9.268, 22.706], [8.804, 1.624, 20.696], [2.038, 1.614, 18.575], [1.805, 4.337, 20.887], [10.386, 7.825, 14.483], [3.554, 4.017, 22.704], [3.554, 5.456, 21.174], [8.802, 8.122, 22.276], [5.305, 2.872, 22.278], [3.556, 1.575, 22.648], [8.578, 1.742, 18.586], [1.799, 1.617, 20.699], [6.757, 8.236, 18.434], [5.289, 0.39, 16.689], [7.053, 10.71, 21.181], [10.707, 4.792, 17.358], [1.418, 8.688, 17.0], [7.133, 5.716, 19.016], [8.804, 2.872, 22.282], [3.839, 3.11, 15.59], [9.196, 3.472, 17.79], [7.058, 1.577, 22.656], [1.557, 3.436, 17.885], [2.137, 0.924, 16.714], [1.672, 7.425, 18.537], [7.702, 3.955, 15.439], [0.031, 5.14, 10.635], [8.804, 5.993, 16.953], [5.114, 7.826, 16.561], [9.42, 2.473, 15.305], [6.467, 3.876, 13.185], [9.182, 5.992, 14.618], [2.924, 7.811, 14.975], [5.339, 5.215, 17.059]]}, "run_times": ["melt and quench of 2 cells with the learned potential PET-MAD, 64 runs (153 atoms): 1,870 to 5,090 s each on 4 vCPUs (AMD EPYC, Intel Xeon).", "r²SCAN relaxation, 128 runs (153 atoms): 103 to 1,250 s each on 16 vCPUs (AMD EPYC, Intel Xeon).", "HSE06 single point, 4 runs (153 atoms): 381 to 768 s each on 16 vCPUs (AMD EPYC, Intel Xeon)."]}